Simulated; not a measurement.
{"formula": "BaMg12Au6", "space_group": "R-3m", "property": "relaxed structure and formation energy", "method": {"name": "r²SCAN", "program": "our DFT code", "known_error": "On alloys and other crystals with few anions or none in our tests, it missed measured formation enthalpies by 0.05 eV per atom and volumes by 1.5% on average. Its competing phases and elements may have used any of our builds. Put on one zero, their energies agreed within 0.13 meV per atom in nine of ten, but about one magnetic run in fifty ended in another state."}, "notes": ["A learned potential took the relaxation's first steps, and DFT finished it. No distortion of lower symmetry was looked for, except any that an order of spins or orbitals brings, so the crystal may be unstable against one.", "The values with spin–orbit coupling rest on a further run, with no atom moved. All the others leave it out. In our tests on six compounds, our DFT code and VASP differed by 0.01 eV per atom on average in the coupling's effect on the formation energy.", "The hull is built from a list of measured and predicted phases of these elements, in the same method. Most of those were relaxed by a learned potential and then loosely by DFT, which in a few left the potential's cell as it was.", "In our tests the cohesive energies of 22 transition metals missed by 0.4 eV per atom on average, and a compound carries its elements' errors in proportion.", "The states at the Fermi level are averaged over about 0.1 eV.", "A label such as Mg1 counts that element's sites, in the structure's order.", "The formation energy is relative to bcc Ba, hcp Mg and fcc Au.", "Our list of phases has no other structure of this formula, so none was compared."], "values": {"formation_energy_eV_per_atom": -0.485, "energy_above_hull_meV_per_atom": 33, "cohesive_energy_eV_per_atom": 2.75, "band_gap_eV": 0.0, "states_at_fermi_level_per_eV_per_atom": 0.38, "unenhanced_sommerfeld_coefficient_mJ_per_K2_per_mol_of_atoms": 0.9, "density_g_per_cm3": 6.28, "volume_Å3_per_atom": 22.41, "magnetic_order": "none", "formation_energy_with_spin_orbit_eV_per_atom": -0.501, "band_gap_with_spin_orbit_eV": 0.0, "states_at_fermi_level_with_spin_orbit_per_eV_per_atom": 0.37, "dimensions_of_bonding": 3, "is_polar": false, "nearest_neighbours_Å": {"Mg–Au": 2.7, "Ba–Mg": 3.92}, "neighbours": {"Ba": "18 Mg (6 at 3.92 and 12 at 4.20 Å) and 6 Au at 4.04 Å", "Mg1": "4 Au (2 at 2.70 and 2 at 2.71 Å), 7 Mg at 3.05 to 3.43 Å and 2 Ba at 4.20 Å", "Mg2": "4 Au (1 at 2.74, 2 at 2.76 and 1 at 3.51 Å), 9 Mg at 3.16 to 3.47 Å and 1 Ba at 3.92 Å", "Au": "8 Mg (7 at 2.70 to 2.76 and 1 at 3.51 Å), 2 Au at 3.75 Å and 1 Ba at 4.04 Å"}, "lowest_mixture_of_other_formulas": [{"formula": "Ba2Mg12Au7", "space_group": "P-6", "share_of_atoms": 0.553, "formation_energy_eV_per_atom": -0.553, "structure_is_from": "Alexandria"}, {"formula": "Mg2Au", "space_group": "Pnma", "share_of_atoms": 0.237, "formation_energy_eV_per_atom": -0.512}, {"formula": "Mg3Au", "space_group": "P-3c1", "share_of_atoms": 0.21, "formation_energy_eV_per_atom": -0.434, "structure_is_from": "the Materials Project"}], "energy_above_that_mixture_meV_per_atom": 33}, "structure": {"cell": {"a": 12.332, "c": 9.698}, "sites": [["Ba", "3a", 0, 0, 0], ["Mg", "18g", 0.3762, 0, 0.5], ["Mg", "18h", 0.0905, 0.9095, 0.3517], ["Au", "18h", 0.146, 0.854, 0.607]], "relaxed_in": "r²SCAN", "before_relaxation": {"source": "a calculated one from the Alexandria database", "space_group": "R-3m", "cell": {"a": 12.489, "c": 9.65}, "sites": [["Ba", "3a", 0, 0, 0], ["Mg", "18g", 0.3773, 0, 0.5], ["Mg", "18h", 0.0887, 0.9113, 0.347], ["Au", "18h", 0.1464, 0.8536, 0.6029]]}}, "notes_on_the_results": {"notes": ["The relaxed crystal is itself among the listed phases, one from Alexandria.", "No lower state came from starting with parallel spins."]}, "run_times": {"relaxation_and_ground_state": ["The learned potential PET-MAD, first guess at the structure, which DFT may not use (19 atoms): 9 s on 4 vCPUs (Intel Xeon).", "Our DFT code, r²SCAN single point, 5 runs (19 atoms): from 25 s (3×3×3 k-mesh, spin-polarised) to 59 s (208 k-points) on 4 vCPUs, summing to 2.8 min.", "Our DFT code, r²SCAN relaxation, 2 runs (19 atoms, 5 steps): 43 s (100 k-points) and 45 s (208 k-points) on 4 vCPUs.", "Our DFT code, r²SCAN single point with band energies (19 atoms, 5×5×5 k-mesh, bands at 82 k-points): 79 s on 4 vCPUs (Intel Xeon 6975P-C).", "Our DFT code, r²SCAN single point with density of states (19 atoms, 54 k-points, 432-point k-mesh for the density of states): 43 s on 4 vCPUs (Intel Xeon 6975P-C).", "Our DFT code, r²SCAN+SOC single point with density of states (19 atoms, 54 k-points, 432-point k-mesh for the density of states): 46 s on 16 vCPUs (AMD EPYC).", "Together these used 38 vCPU-minutes."]}}